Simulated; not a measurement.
{"formula": "Y4Zn2In5", "space_group": "P2/m", "property": "orbital make-up of the electronic states", "method": {"name": "r²SCAN, with Löwdin's projections of the states", "program": "our DFT code", "known_error": "In our tests on 61 crystals, our DFT code and VASP agreed within 0.05 eV on a centre and 1 point on a share nine times in ten, but another choice of orbitals often changes a share by 10 to 60% of itself, and typically moves a centre by 0.1 eV, or by 0.3 for an early metal's d and 0.7 for a metal's p."}, "notes": ["Our DFT code projects the states on free atoms' orbitals, made orthogonal by Löwdin's method, and our own script averages over energy, so counts and shares are approximate.", "A shell's centre is the mean energy of the middle 80% of its filled states, over all its element's atoms, and its marks are the means around their 10% and 90% points. Its count includes its share of the bonds, so a formally empty shell has one too.", "In our tests against measurement (in arXiv:1505.05245 and arXiv:2007.11150), r²SCAN put the d states of Zn and Cd 1.6 to 3.2 eV too high.", "Energies are from the Fermi level, and states are counted down to −17 eV. A shell may have gaps between its marks, so its centre is a mean and needn't be a level. Weight in a distant band can pull a mark far out, and the centre too.", "Densities of states are of both spins, and are converged to about 5%, except beside narrow peaks and in dips. Those at the Fermi level are averaged over about 0.1 eV, so beside a steep edge they take in its tail.", "The rest of the states lies in shells that aren't named, such as most elements' outer s, or in no orbital, as between the atoms. Most metals' empty p shells aren't projected on, so their neighbours' counts and shares take in part of that weight.", "The d shell of Y is wide enough to take in part of the neighbours' states, so its weight in the filled states and at the Fermi level can be too high.", "These states are calculated without spin–orbit coupling, which would split In 5p."], "values": {"filled_shells": {"Y 4d": {"electrons_per_atom": 2.3, "centre_eV": -1.88, "lower_mark_eV": -5.6, "upper_mark_eV": -0.2}, "Zn 3d": {"electrons_per_atom": 9.9, "centre_eV": -7.41, "lower_mark_eV": -7.7, "upper_mark_eV": -7.1}, "In 5s": {"electrons_per_atom": 1.2, "centre_eV": -5.63, "lower_mark_eV": -7.8, "upper_mark_eV": -2.5}, "In 5p": {"electrons_per_atom": 2.2, "centre_eV": -2.34, "lower_mark_eV": -6.1, "upper_mark_eV": -0.5}}, "states_at_the_fermi_level_per_eV_per_atom": 0.62, "mean_states_per_eV_per_atom_in_ranges_from_the_fermi_level": {"−1.5 to 0 eV": 0.62, "−0.3 to 0 eV": 0.64, "0 to 0.3 eV": 0.59, "0 to 1.5 eV": 0.49}, "shares_at_the_fermi_level_percent": {"Y 4d": 62, "In 5p": 26, "In 5s": 2, "Zn 3d": 1, "the rest": 9}, "states_at_the_fermi_level_per_eV_per_atom_of_its_element": {"Y 4d": 1.05, "Zn 3d": 0.02, "In 5s": 0.031, "In 5p": 0.36}}, "structure": {"cell": {"a": 7.645, "b": 3.697, "c": 9.573, "beta": 94.51}, "sites": [["Y", "2m", 0.2532, 0, 0.5668], ["Y", "2m", 0.3157, 0, 0.1319], ["Zn", "2n", 0.4338, 0.5, 0.3731], ["In", "1b", 0, 0.5, 0], ["In", "2n", 0.056, 0.5, 0.3183], ["In", "2n", 0.3336, 0.5, 0.8462]], "relaxed_in": "r²SCAN", "starting_structure": "a calculated one from the Alexandria database"}, "ground_state": {"method": "r²SCAN", "program": "our DFT code", "energy_above_hull_meV_per_atom": 89, "magnetic_order": "none"}, "notes_on_the_results": {"notes": ["Within 1.5 eV of the Fermi level the density of states, per eV and atom and averaged over about 0.1 eV, is highest (0.74) at the upper end of that range. Within 1.5 eV of the Fermi level it is lowest (0.39) at +0.90 eV."]}, "run_times": {"this_property": ["Our DFT code, r²SCAN single point with density of states (11 atoms, 200 k-points, 1,134-point k-mesh for the density of states): 30 s on 16 vCPUs (AMD EPYC)."]}}